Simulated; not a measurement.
{"formula": "BiSe2", "space_group": "C2/m", "property": "relaxed structure and formation energy", "method": {"name": "r²SCAN+rVV10", "program": "dft", "known_error": "On layered crystals in our tests, it missed measured formation enthalpies by 0.08 eV per atom and volumes by 1.9% on average. Its competing phases and elements may have used any of our builds. Put on one zero, their energies agreed within 0.13 meV per atom in nine of ten, but about one magnetic run in fifty ended in another state."}, "notes": ["A learned potential took the relaxation's first steps, and DFT finished it. No distortion of lower symmetry was looked for, except any that an order of spins or orbitals brings, so the crystal may be unstable against one.", "The values with spin–orbit coupling rest on a further run, with no atom moved. All the others leave it out. In our tests on four compounds of Pb, formation energies lay 0.12 eV per atom below measured enthalpies on average without the coupling, and 0.03 below with it.", "The hull is built from a list of measured and predicted phases of these elements, in the same method. Most of those were relaxed by a learned potential and then loosely by DFT, which in a few left the potential's cell as it was.", "Without spin–orbit coupling, which lowers free atoms of Tl, Pb, Bi and Po, the cohesive energy is too high.", "A label such as Se1 counts that element's sites, in the structure's order.", "The formation energy is relative to rhombohedral Bi and trigonal Se.", "Its two gaps alone don't show whether spin–orbit coupling has inverted the bands.", "Without spin–orbit coupling, the gap in r²SCAN+rVV10 of a compound of Pb, Bi or Po can be far wider than the real one, as it is in PbTe and Bi₂Te₃."], "caution": "Some of these results are doubtful; see the notes after them.", "structure": {"cell": {"a": 14.733, "b": 4.197, "c": 5.698, "beta": 108.32}, "sites": [["Bi", "4i", 0.1441, 0, 0.2386], ["Se", "4i", 0.2165, 0, 0.7373], ["Se", "4i", 0.4946, 0, 0.7031]], "relaxed_in": "r²SCAN+rVV10", "before_relaxation": {"source": "a calculated one from the Alexandria database", "space_group": "P-1", "cell": {"a": 4.284, "b": 5.738, "c": 7.827, "alpha": 76.7, "beta": 74.48, "gamma": 86.65}, "sites": [["Bi", "2i", 0.1845, 0.2568, 0.1994], ["Se", "2i", 0.1909, 0.7428, 0.0728], ["Se", "2i", 0.4606, 0.7002, 0.5261]]}}, "values": {"formation_energy_eV_per_atom": -0.325, "energy_above_hull_meV_per_atom": 40, "cohesive_energy_eV_per_atom": 2.98, "band_gap_eV": 0.45, "gap_is_direct": false, "least_direct_gap_eV": 0.66, "density_g_per_cm3": 7.29, "volume_Å3_per_atom": 27.88, "magnetic_order": "none", "formation_energy_with_spin_orbit_eV_per_atom": -0.241, "band_gap_with_spin_orbit_eV": 0.39, "least_direct_gap_with_spin_orbit_eV": 0.62, "dimensions_of_bonding": 2, "is_polar": false, "nearest_neighbours_Å": {"Se–Se": 2.37, "Bi–Se": 2.7}, "neighbours": {"Bi": "6 Se at 2.70 to 3.35 Å [2 more Se at 3.79 Å]", "Se1": "4 Bi (1 at 2.70, 2 at 2.91 and 1 at 3.35 Å)", "Se2": "1 Se at 2.37 Å and 2 Bi at 3.02 Å"}, "lowest_mixture_of_other_formulas": [{"formula": "Bi2Se3", "space_group": "R-3m", "share_of_atoms": 0.833, "formation_energy_eV_per_atom": -0.439, "structure_is_from": "the Materials Project"}, {"formula": "Se", "share_of_atoms": 0.167}], "energy_above_that_mixture_meV_per_atom": 40}, "notes_on_the_results": {"notes": ["With a gap as narrow as this crystal's, r²SCAN+rVV10 can put the wrong valley lowest, as it does in Ge.", "The crystal's relaxation began in space group P-1 with 6 atoms in the primitive cell, and ended within 0.03 Å of the higher symmetry of space group C2/m.", "Through its 6 Se, Bi shares edges with 6 Bi, and corners with 2 Bi (Bi–Se–Bi 140°).", "The strongest bonds, judged by their lengths, form layers, and the shortest contact between those is Se–Se at 3.34 Å.", "Another structure of this formula, one from the Materials Project in space group C2/m too but with its atoms arranged differently, lies 25 meV per atom below the crystal. That structure has a formation energy of −0.350 eV per atom and 27.8 Å³ per atom, and is listed with 12 atoms in its primitive cell. On its own mesh of k-points, that structure's gap is 1.1 eV in r²SCAN+rVV10.", "No moments survive from a start with parallel spins.", "The band gap is indirect, from a point near k = (0.39, 0.28, 0.23) to a point near k = (0, 0.41, 0.5). The least direct gap lies at a point near k = (0, 0.41, 0.5). Here k is in the reciprocal axes of the conventional cell."]}, "run_times": {"relaxation_and_ground_state": ["The learned potential PET-MAD, first guess at the structure, which DFT may not use (6 atoms): 11 s on 4 vCPUs (AMD EPYC).", "r²SCAN+rVV10 single point, 2 runs (6 atoms): 6 s (72 k-points) and 13 s (60 k-points, spin-polarised) on 4 vCPUs (AMD EPYC).", "r²SCAN+rVV10 relaxation, 3 runs (6 atoms): from 14 s (120 k-points, 7 steps) to 19 s (270 k-points, 6 steps) on 16 vCPUs (AMD EPYC), summing to 52 s.", "r²SCAN+rVV10 single point with band energies, 3 runs (6 atoms, 144 k-points): from 7 s (bands at 76 k-points) to 10 s (bands at 436 k-points) on 16 vCPUs (AMD EPYC), summing to 24 s.", "r²SCAN+rVV10 single point with band energies (6 atoms, 144 k-points, bands at 15 k-points): 11 s on 4 vCPUs (AMD EPYC).", "r²SCAN+rVV10+SOC single point with band energies, 2 runs (6 atoms, 72 k-points): 10 s (bands at 16 k-points) and 17 s (with a search for the band edges over many further k-points) on 16 vCPUs (AMD EPYC).", "Together these used 30 vCPU-minutes."]}}